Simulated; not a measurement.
{"formula": "Ni4Pt3", "space_group": "R3", "property": "Bader charges", "method": {"name": "r²SCAN, with Bader's analysis of the density", "program": "our DFT code", "known_error": "In our tests on over 100 crystals, our DFT code's and VASP's mean charges of an element differed by 0.01 e in the median, and by about 0.3 e at most, in perchlorates, where our DFT code's match a calculation with all the electrons."}, "notes": ["A Bader charge is not an oxidation state: in a salt it's usually smaller, and in an alloy it also counts how the atoms share the space.", "Our own script averages the atoms' charges, and gives any maximum of the density on a bond between two like atoms of a non-metal or metalloid to those atoms.", "Electrons between the atoms, as in an electride, count as an atom's unless the density has a maximum there.", "The values leave out spin–orbit coupling.", "The remaining notes are on the crystal's structure and ground state.", "r²SCAN can give a metal moments that are too large, or that the real one lacks, and can choose the wrong order."], "structure": {"cell": {"a": 6.931, "c": 6.494}, "sites": [["Ni", "3a", 0, 0, 0], ["Ni", "9b", 0.0463, 0.2328, 0.6748], ["Pt", "9b", 0.1426, 0.7227, 0.0058]], "relaxed_in": "r²SCAN", "starting_structure": "a calculated one from the Alexandria database"}, "values": {"mean_charges_e": {"Ni": 0.31, "Pt": -0.41}, "mean_basin_volumes_Å3": {"Ni": 10.4, "Pt": 16.1}}, "ground_state": {"method": "r²SCAN", "program": "our DFT code", "energy_above_hull_meV_per_atom": 49, "magnetic_order": "ferromagnetic"}, "notes_on_the_results": {"notes": ["The remaining notes are on the crystal's structure and ground state.", "Another structure of this formula, one from Alexandria in space group Immm, lies 43 meV per atom below the crystal."]}, "run_times": {"this_property": ["Our DFT code, r²SCAN single point with Bader charges (7 atoms, 1,152 k-points, spin-polarised): 80 s on 16 vCPUs (AMD EPYC)."]}}